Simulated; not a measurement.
{"formula": "Bi3O4F", "space_group": "P2/c", "property": "Bader charges", "method": {"name": "r²SCAN, with Bader's analysis of the density", "program": "our DFT code", "known_error": "In our tests on over 100 crystals, our DFT code's and VASP's mean charges of an element differed by 0.01 e in the median, and by about 0.3 e at most, in perchlorates, where our DFT code's match a calculation with all the electrons."}, "notes": ["Sites are numbered by element in the order of the structure's list, and are given only where an element's atoms differ by 0.05 e or more.", "A Bader charge is not an oxidation state: in a salt it's usually smaller, and in an alloy it also counts how the atoms share the space.", "Our own script averages the atoms' charges, and gives any maximum of the density on a bond between two like atoms of a non-metal or metalloid to those atoms.", "The values leave out spin–orbit coupling.", "The remaining notes are on the crystal's structure and ground state.", "With spin–orbit coupling a gap in r²SCAN is usually too narrow, so it needn't be nearer the real one than the gap without."], "caution": "The crystal's structure or ground state is in some doubt; see the notes after the results.", "values": {"mean_charges_e": {"Bi": 1.93, "O": -1.24, "F": -0.84}, "charges_of_unlike_sites_e": {"Bi1": 2.0, "Bi2": 1.89}, "mean_basin_volumes_Å3": {"Bi": 22.6, "O": 15.1, "F": 16.4}}, "structure": {"cell": {"a": 9.195, "b": 5.624, "c": 5.659, "beta": 98.47}, "sites": [["Bi", "2e", 0, 0.2003, 0.25], ["Bi", "4g", 0.3105, 0.2906, 0.8671], ["O", "4g", 0.1305, 0.082, 0.949], ["O", "4g", 0.2134, 0.4336, 0.534], ["F", "2f", 0.5, 0.3896, 0.25]], "relaxed_in": "r²SCAN", "starting_structure": "a calculated one from the Materials Project"}, "ground_state": {"method": "r²SCAN", "program": "our DFT code", "energy_above_hull_meV_per_atom": 14, "magnetic_order": "none"}, "notes_on_the_results": {"notes": ["The remaining notes are on the crystal's structure and ground state.", "Learned potentials relaxed some other structures of this formula and put them higher, and DFT didn't calculate them, so one may still be lower.", "Without spin–orbit coupling, a wide gap in r²SCAN of an oxide of Bi is typically within about 10% of the measured edge of absorption."]}, "run_times": {"this_property": ["Our DFT code, r²SCAN single point with Bader charges (16 atoms, 140 k-points): 11 s on 16 vCPUs (AMD EPYC)."]}}